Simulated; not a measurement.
{"material": "amorphous Mg₀.₉Ge₀.₁O₀.₆₇N₀.₂₉ on Si", "family": "amorphous insulators on silicon, germanium and other cubic channels", "design": {"channel": "Si", "host": "Mg", "guest": "Ge", "share": 0.1, "nitrogen": 0.3}, "what": "one periodic stack of amorphous Mg₀.₉Ge₀.₁O₀.₆₇N₀.₂₉ and Si(001), with two interfaces", "formula": "Mg69Ge8N26O62Si88", "method": "A stack is periodic, with two abrupt interfaces on Si(001), and has no native oxide, interlayer, hydrogen or fixed charge. The insulator has just enough extra anions to take the electrons of the faces' cut bonds. The insulator was melted and quenched between the faces by the learned potential PET-MAD, with every mass set to 25 u, under restraints that keep the channel whole, its back bonds free of anions, the anions apart and the film unpolarised. Then r²SCAN relaxed it for up to about eight steps at one k-point, with the channel's inner planes held, and lined up the two sides by the potentials at their atoms. The insulator's edges are medians over 6 cells of the glass alone, which PET-MAD quenched and r²SCAN relaxed. They are from PBE0 with 1/ε∞ of exact exchange, in one snapshot of PET-MAD's zero-point and 300 K vibrations. The channel's edges are HSE06's at r²SCAN's lattice, with the valence edge raised as spin–orbit coupling raises r²SCAN's. The code is our DFT code, but for the channel's lattice and spin–orbit shift and the glass's ε∞, which are VASP's.", "check_against_measurements": {"summary": "This method failed its check, against internal photoemission from one group on 12 channels and photoemission from seven groups on silicon. Between channels, a change in the insulator's conduction edge over the channel's valence edge was 0.68 eV off (root mean square), where 0.5 was allowed and predicting no change gives 0.70. A change of insulator was 0.69 eV off for electrons, against 0.64, and 0.87 for holes, against 0.92. Without silica, both were about twice as far off as predicting no change. Against internal photoemission, the conduction edges of insulators other than silica lay 0.5 eV too low on silicon, on average, and 0.5 eV too high on germanium. Barriers for holes were 0.7 eV too high on average, and Al₂O₃'s and HfO₂'s on silicon 0.9 to 2.3 eV too high. Nine of the alloy channels weren't compared, SiGe among them. The channel's gap, which the barrier for electrons subtracts, is unchecked, as are the density, the permittivity and the bonds.", "properties": {}}, "caveats": ["The potential feels no long-range field, and it sets where the ions near the interface end up, and so the interface's dipole. Melting eight pairs again in r²SCAN moved their mean barriers by up to 0.7 eV, and the standard errors leave that out.", "A stack has a gap if r²SCAN gives it over 0.3 eV at its one k-point. The others are averaged in, and the mean is unsound if they are the majority.", "By our own rule, a cell is partly crystallised if its cations' strongest Bragg peak is over half a perfect crystal's. Glassy ones have 0.15 to 0.4 of it, and some lie between.", "The hybrid's gaps of these glasses can miss those of real films by about 2 eV either way. Silica's is 9.9 eV against a measured 8.9 (Afanas'ev and Stesmans, 2000)."], "against_photoemission": "This very pair wasn't compared. In the check's MgO on Si, the insulator's conduction edge over the channel's valence edge is 0.80 eV below one group's measured value, and the barrier for holes is 0.31 eV above what follows from that group's gap of the insulator. Nitrogen moves the valence edge, and this design may miss by another amount.", "this_stack": {"electron_barrier_ev": null, "hole_barrier_ev": null, "r2scan_gap_at_one_k_point_ev": 0.062}, "mean_of_all_stacks": {"electron_barrier_ev": null, "hole_barrier_ev": null, "percent_with_a_gap": 40.0}, "partly_crystallised": false, "strongest_bragg_peak_of_the_cations": 0.273, "mean_atom_of_the_channel_faces": {"bonds_to_insulator_anions": 2.0, "bonds_to_insulator_cations": 0.25, "bonds_along_the_face": 0.0, "share_with_under_four_bonds": 0.0}, "largest_force_left_ev_angstrom": 0.103, "quench_ps": 13.8, "structure_from_learned_potential": {"lattice_angstrom": [[10.88, 0.0, 0.0], [0.0, 10.88, 0.0], [0.0, 0.0, 32.231]], "sites_fractional": [["Si", 0.9714, 0.9859, 0.4273], ["Si", 0.2776, 0.2688, 0.4187], ["Si", 0.0371, 0.5118, 0.4235], ["Si", 0.2107, 0.7568, 0.4319], ["Si", 0.5456, 0.0041, 0.4302], ["Si", 0.7152, 0.2451, 0.4215], ["Si", 0.4738, 0.4845, 0.4217], ["Si", 0.7857, 0.7714, 0.4271], ["Si", 0.1367, 0.3779, 0.377], ["Si", 0.385, 0.1092, 0.3845], ["Si", 0.1106, 0.8788, 0.3809], ["Si", 0.366, 0.6416, 0.3861], ["Si", 0.613, 0.3793, 0.3767], ["Si", 0.8696, 0.1323, 0.3832], ["Si", 0.6409, 0.8733, 0.3813], ["Si", 0.883, 0.6216, 0.3835], ["Si", 0.0005, 0.2504, 0.339], ["Si", 0.2485, 0.9982, 0.34], ["Si", 0.9983, 0.7477, 0.3379], ["Si", 0.2574, 0.5111, 0.3378], ["Si", 0.4946, 0.2426, 0.3378], ["Si", 0.7536, 0.0045, 0.3381], ["Si", 0.5022, 0.7524, 0.3409], ["Si", 0.7516, 0.5022, 0.339], ["Si", 0.125, 0.125, 0.2954], ["Si", 0.375, 0.375, 0.2954], ["Si", 0.125, 0.625, 0.2954], ["Si", 0.375, 0.875, 0.2954], ["Si", 0.625, 0.125, 0.2954], ["Si", 0.875, 0.375, 0.2954], ["Si", 0.625, 0.625, 0.2954], ["Si", 0.875, 0.875, 0.2954], ["Si", 0.0, 0.0, 0.2532], ["Si", 0.25, 0.25, 0.2532], ["Si", 0.0, 0.5, 0.2532], ["Si", 0.25, 0.75, 0.2532], ["Si", 0.5, 0.0, 0.2532], ["Si", 0.75, 0.25, 0.2532], ["Si", 0.5, 0.5, 0.2532], ["Si", 0.75, 0.75, 0.2532], ["Si", 0.125, 0.375, 0.211], ["Si", 0.375, 0.125, 0.211], ["Si", 0.125, 0.875, 0.211], ["Si", 0.375, 0.625, 0.211], ["Si", 0.625, 0.375, 0.211], ["Si", 0.875, 0.125, 0.211], ["Si", 0.625, 0.875, 0.211], ["Si", 0.875, 0.625, 0.211], ["Si", 0.0, 0.25, 0.1688], ["Si", 0.25, 0.0, 0.1688], ["Si", 0.0, 0.75, 0.1688], ["Si", 0.25, 0.5, 0.1688], ["Si", 0.5, 0.25, 0.1688], ["Si", 0.75, 0.0, 0.1688], ["Si", 0.5, 0.75, 0.1688], ["Si", 0.75, 0.5, 0.1688], ["Si", 0.125, 0.125, 0.1266], ["Si", 0.375, 0.375, 0.1266], ["Si", 0.125, 0.625, 0.1266], ["Si", 0.375, 0.875, 0.1266], ["Si", 0.625, 0.125, 0.1266], ["Si", 0.875, 0.375, 0.1266], ["Si", 0.625, 0.625, 0.1266], ["Si", 0.875, 0.875, 0.1266], ["Si", 0.9985, 0.0025, 0.081], ["Si", 0.2469, 0.2519, 0.0838], ["Si", 0.9942, 0.5039, 0.0846], ["Si", 0.2413, 0.7577, 0.0845], ["Si", 0.4946, 0.0051, 0.0872], ["Si", 0.7568, 0.2424, 0.0832], ["Si", 0.5049, 0.4962, 0.0834], ["Si", 0.75, 0.7466, 0.0837], ["Si", 0.1125, 0.3741, 0.0436], ["Si", 0.3831, 0.134, 0.0433], ["Si", 0.1202, 0.8787, 0.0368], ["Si", 0.3642, 0.6214, 0.0472], ["Si", 0.6348, 0.3667, 0.0418], ["Si", 0.8736, 0.1209, 0.0349], ["Si", 0.6082, 0.8697, 0.0476], ["Si", 0.8708, 0.6211, 0.039], ["Si", 0.9784, 0.2856, 0.9921], ["Si", 0.275, 1.0, 0.0003], ["Si", 0.0127, 0.7238, 0.9933], ["Si", 0.2317, 0.5096, 0.0041], ["Si", 0.5345, 0.2256, 0.9965], ["Si", 0.7107, 0.9956, 0.0018], ["Si", 0.4562, 0.7682, 0.0056], ["Si", 0.7631, 0.473, 0.9942], ["O", 0.6847, 0.0666, 0.6528], ["O", 0.4967, 0.4709, 0.8829], ["O", 0.6854, 0.0713, 0.5322], ["Mg", 0.8548, 0.0889, 0.6687], ["O", 0.6386, 0.8147, 0.5423], ["Mg", 0.7977, 0.5034, 0.8061], ["Ge", 0.3824, 0.919, 0.7067], ["Mg", 0.181, 0.5861, 0.9278], ["O", 0.7476, 0.3321, 0.4627], ["O", 0.5891, 0.664, 0.7321], ["Mg", 0.7311, 0.6704, 0.565], ["O", 0.4619, 0.4147, 0.6111], ["Mg", 0.2683, 0.8822, 0.6245], ["Ge", 0.9641, 0.0849, 0.5544], ["O", 0.7181, 0.6978, 0.4649], ["Mg", 0.3839, 0.4821, 0.8318], ["O", 0.493, 0.7097, 0.9598], ["O", 0.7088, 0.5159, 0.5331], ["Mg", 0.8926, 0.6318, 0.892], ["Mg", 0.2557, 0.2767, 0.9424], ["Mg", 0.5204, 0.004, 0.642], ["Mg", 0.3386, 0.2783, 0.5078], ["O", 0.3549, 0.8826, 0.5707], ["N", 0.2279, 0.0098, 0.7158], ["O", 0.4436, 0.1128, 0.8017], ["Mg", 0.802, 0.1008, 0.8524], ["O", 0.7902, 0.496, 0.8693], ["Ge", 0.752, 0.4099, 0.6987], ["Mg", 0.2664, 0.3949, 0.7481], ["Ge", 0.776, 0.6782, 0.6502], ["O", 0.8578, 0.7944, 0.769], ["Mg", 0.5041, 0.6795, 0.6784], ["Mg", 0.081, 0.3174, 0.5692], ["N", 0.4167, 0.8662, 0.758], ["O", 0.9513, 0.4457, 0.5803], ["Mg", 0.5403, 0.7481, 0.7871], ["N", 0.9262, 0.2549, 0.8718], ["O", 0.8009, 0.4895, 0.6524], ["Mg", 0.279, 0.7575, 0.5316], ["O", 0.7126, 0.3038, 0.5945], ["O", 0.3216, 0.2269, 0.886], ["O", 0.8236, 0.0317, 0.9069], ["Mg", 0.2055, 0.6104, 0.6866], ["N", 0.9027, 0.0598, 0.6071], ["O", 0.514, 0.3137, 0.5233], ["O", 0.5414, 0.5354, 0.4632], ["O", 0.3639, 0.0969, 0.5154], ["Mg", 0.0256, 0.7323, 0.7782], ["Mg", 0.7508, 0.3273, 0.8624], ["N", 0.8835, 0.8733, 0.4518], ["Mg", 0.1504, 0.3804, 0.6628], ["O", 0.0084, 0.4372, 0.4665], ["O", 0.1849, 0.5452, 0.6286], ["O", 0.3754, 0.6573, 0.8132], ["Mg", 0.0584, 0.9746, 0.8301], ["Mg", 0.6373, 0.4637, 0.6187], ["N", 0.247, 0.7391, 0.8986], ["O", 0.2138, 0.224, 0.4617], ["O", 0.6633, 0.5384, 0.9636], ["Mg", 0.4766, 0.4921, 0.9459], ["Mg", 0.625, 0.1773, 0.6971], ["O", 0.1303, 0.6214, 0.9894], ["Mg", 0.0949, 0.0877, 0.6241], ["Mg", 0.4909, 0.283, 0.8939], ["O", 0.045, 0.0611, 0.4631], ["N", 0.6284, 0.1804, 0.8675], ["O", 0.486, 0.3006, 0.9558], ["N", 0.1653, 0.1114, 0.8051], ["O", 0.6755, 0.6404, 0.8108], ["Mg", 0.9489, 0.8745, 0.6003], ["Mg", 0.9963, 0.4447, 0.7502], ["N", 0.874, 0.3878, 0.9691], ["Mg", 0.1324, 0.5209, 0.5077], ["O", 0.378, 0.5549, 0.7041], ["O", 0.9843, 0.5563, 0.8005], ["N", 0.4206, 0.638, 0.5412], ["O", 0.9527, 0.0142, 0.714], ["Mg", 0.4963, 0.7561, 0.5836], ["Mg", 0.2853, 0.9906, 0.7833], ["O", 0.7156, 0.7299, 0.8958], ["Mg", 0.6475, 0.0703, 0.9205], ["O", 0.8224, 0.5008, 0.7387], ["O", 0.9314, 0.7998, 0.8618], ["Mg", 0.547, 0.0083, 0.7631], ["Ge", 0.1115, 0.5175, 0.8378], ["O", 0.1062, 0.9982, 0.8902], ["Mg", 0.3178, 0.0694, 0.5729], ["O", 0.8992, 0.0577, 0.8053], ["Mg", 0.7723, 0.7931, 0.8278], ["O", 0.2574, 0.0838, 0.9598], ["Mg", 0.0335, 0.2484, 0.4776], ["N", 0.6224, 0.1076, 0.9811], ["O", 0.6951, 0.103, 0.749], ["Ge", 0.3114, 0.1358, 0.6868], ["Mg", 0.5253, 0.2697, 0.5815], ["Mg", 0.5198, 0.4911, 0.5241], ["O", 0.1291, 0.6231, 0.4433], ["N", 0.1713, 0.8261, 0.8081], ["O", 0.0937, 0.8866, 0.6364], ["Mg", 0.8256, 0.2153, 0.7675], ["N", 0.2902, 0.2939, 0.6936], ["O", 0.3636, 0.8782, 0.9864], ["Mg", 0.987, 0.1118, 0.9121], ["Mg", 0.5681, 0.2551, 0.799], ["Mg", 0.0758, 0.1178, 0.7482], ["N", 0.2913, 0.4615, 0.9594], ["N", 0.6273, 0.6569, 0.6234], ["O", 0.4444, 0.387, 0.7845], ["Mg", 0.2824, 0.7393, 0.7629], ["Mg", 0.7172, 0.1103, 0.5931], ["O", 0.4479, 0.9704, 0.8963], ["N", 0.0471, 0.5048, 0.8927], ["O", 0.5047, 0.0937, 0.5897], ["Mg", 0.3962, 0.8212, 0.9221], ["Mg", 0.7229, 0.5145, 0.4721], ["Mg", 0.3168, 0.5041, 0.5815], ["Mg", 0.8347, 0.8601, 0.9157], ["O", 0.5246, 0.9153, 0.471], ["Mg", 0.5297, 0.0231, 0.8464], ["N", 0.6257, 0.1322, 0.4414], ["Mg", 0.7622, 0.6763, 0.7382], ["O", 0.7312, 0.3335, 0.8007], ["O", 0.1377, 0.7376, 0.7247], ["Mg", 0.2798, 0.0533, 0.8985], ["O", 0.9339, 0.921, 0.5381], ["O", 0.1319, 0.0766, 0.5613], ["N", 0.2263, 0.394, 0.54], ["N", 0.9631, 0.7509, 0.9456], ["O", 0.9901, 0.274, 0.7633], ["N", 0.4651, 0.0717, 0.6996], ["Mg", 0.4246, 0.4011, 0.6704], ["Mg", 0.0378, 0.5966, 0.5916], ["Mg", 0.0775, 0.8274, 0.9016], ["O", 0.0575, 0.2663, 0.6302], ["Mg", 0.0842, 0.8927, 0.6973], ["O", 0.1281, 0.473, 0.7148], ["Mg", 0.8212, 0.374, 0.5469], ["O", 0.8783, 0.7061, 0.6031], ["Mg", 0.6722, 0.7163, 0.9533], ["Ge", 0.9751, 0.3623, 0.9113], ["O", 0.2766, 0.0775, 0.6337], ["Mg", 0.0499, 0.2496, 0.8206], ["Mg", 0.5197, 0.4979, 0.7425], ["Mg", 0.2996, 0.2232, 0.8239], ["O", 0.1017, 0.6796, 0.5388], ["Mg", 0.8293, 0.9685, 0.7583], ["Mg", 0.5484, 0.7356, 0.4934], ["O", 0.6307, 0.9063, 0.8114], ["Mg", 0.6414, 0.2111, 0.4985], ["N", 0.4154, 0.8343, 0.6592], ["N", 0.0617, 0.2557, 0.9479], ["Mg", 0.8868, 0.3354, 0.6267], ["N", 0.9392, 0.2296, 0.5306], ["O", 0.727, 0.8869, 0.9667], ["N", 0.5932, 0.374, 0.6993], ["O", 0.3765, 0.3744, 0.4371], ["Ge", 0.2328, 0.7114, 0.8433], ["Mg", 0.5138, 0.9955, 0.5324], ["N", 0.2159, 0.8399, 0.4759], ["Mg", 0.6372, 0.5859, 0.8686], ["Mg", 0.0347, 0.8152, 0.5009], ["Mg", 0.7645, 0.9229, 0.5113], ["Mg", 0.2223, 0.0349, 0.484], ["N", 0.2028, 0.3952, 0.8154], ["O", 0.8305, 0.2684, 0.6892]]}, "structure_after_r2scan": {"lattice_angstrom": [[10.88, 0.0, 0.0], [0.0, 10.88, 0.0], [0.0, 0.0, 32.231]], "sites_fractional": [["Si", 0.9713, 0.9855, 0.4268], ["Si", 0.2762, 0.2686, 0.4187], ["Si", 0.0349, 0.512, 0.4227], ["Si", 0.2083, 0.7567, 0.4316], ["Si", 0.5434, 0.002, 0.4299], ["Si", 0.7141, 0.244, 0.421], ["Si", 0.4743, 0.4835, 0.4215], ["Si", 0.7844, 0.7705, 0.4262], ["Si", 0.1352, 0.3772, 0.3767], ["Si", 0.3842, 0.1097, 0.3843], ["Si", 0.1122, 0.8802, 0.38], ["Si", 0.366, 0.6413, 0.3855], ["Si", 0.6133, 0.3799, 0.3756], ["Si", 0.8701, 0.1313, 0.3822], ["Si", 0.6389, 0.8714, 0.3806], ["Si", 0.8819, 0.6214, 0.3826], ["Si", 0.0, 0.2501, 0.3387], ["Si", 0.2497, 0.9993, 0.3396], ["Si", 0.9989, 0.748, 0.338], ["Si", 0.2571, 0.5101, 0.3381], ["Si", 0.4942, 0.2421, 0.3379], ["Si", 0.7523, 0.0032, 0.3383], ["Si", 0.5015, 0.7513, 0.3403], ["Si", 0.7516, 0.5023, 0.3385], ["Si", 0.125, 0.125, 0.2954], ["Si", 0.375, 0.375, 0.2954], ["Si", 0.125, 0.625, 0.2954], ["Si", 0.375, 0.875, 0.2954], ["Si", 0.625, 0.125, 0.2954], ["Si", 0.875, 0.375, 0.2954], ["Si", 0.625, 0.625, 0.2954], ["Si", 0.875, 0.875, 0.2954], ["Si", 0.0, 0.0, 0.2532], ["Si", 0.25, 0.25, 0.2532], ["Si", 0.0, 0.5, 0.2532], ["Si", 0.25, 0.75, 0.2532], ["Si", 0.5, 0.0, 0.2532], ["Si", 0.75, 0.25, 0.2532], ["Si", 0.5, 0.5, 0.2532], ["Si", 0.75, 0.75, 0.2532], ["Si", 0.125, 0.375, 0.211], ["Si", 0.375, 0.125, 0.211], ["Si", 0.125, 0.875, 0.211], ["Si", 0.375, 0.625, 0.211], ["Si", 0.625, 0.375, 0.211], ["Si", 0.875, 0.125, 0.211], ["Si", 0.625, 0.875, 0.211], ["Si", 0.875, 0.625, 0.211], ["Si", 0.0, 0.25, 0.1688], ["Si", 0.25, 0.0, 0.1688], ["Si", 0.0, 0.75, 0.1688], ["Si", 0.25, 0.5, 0.1688], ["Si", 0.5, 0.25, 0.1688], ["Si", 0.75, 0.0, 0.1688], ["Si", 0.5, 0.75, 0.1688], ["Si", 0.75, 0.5, 0.1688], ["Si", 0.125, 0.125, 0.1266], ["Si", 0.375, 0.375, 0.1266], ["Si", 0.125, 0.625, 0.1266], ["Si", 0.375, 0.875, 0.1266], ["Si", 0.625, 0.125, 0.1266], ["Si", 0.875, 0.375, 0.1266], ["Si", 0.625, 0.625, 0.1266], ["Si", 0.875, 0.875, 0.1266], ["Si", 0.0004, 0.0011, 0.081], ["Si", 0.2489, 0.2508, 0.0837], ["Si", 0.9955, 0.5023, 0.0843], ["Si", 0.243, 0.7568, 0.0843], ["Si", 0.4967, 0.0041, 0.0869], ["Si", 0.7576, 0.2426, 0.0828], ["Si", 0.5059, 0.4961, 0.0835], ["Si", 0.7516, 0.7449, 0.0835], ["Si", 0.1165, 0.3737, 0.0431], ["Si", 0.3857, 0.1335, 0.0429], ["Si", 0.1225, 0.8777, 0.0363], ["Si", 0.3668, 0.6211, 0.0468], ["Si", 0.6362, 0.3688, 0.0415], ["Si", 0.8771, 0.121, 0.0347], ["Si", 0.6116, 0.8683, 0.0474], ["Si", 0.8736, 0.6212, 0.0382], ["Si", 0.9841, 0.2863, 0.9915], ["Si", 0.2784, 0.9989, 0.0001], ["Si", 0.0173, 0.7231, 0.9929], ["Si", 0.2353, 0.5103, 0.0034], ["Si", 0.5371, 0.2267, 0.9966], ["Si", 0.7148, 0.9956, 0.0019], ["Si", 0.4598, 0.7683, 0.0051], ["Si", 0.7674, 0.4734, 0.9936], ["O", 0.6874, 0.0665, 0.6515], ["O", 0.5038, 0.4714, 0.8819], ["O", 0.6862, 0.0686, 0.5307], ["Mg", 0.8568, 0.0886, 0.668], ["O", 0.6363, 0.8118, 0.5418], ["Mg", 0.8038, 0.5029, 0.8056], ["Ge", 0.3845, 0.9206, 0.7055], ["Mg", 0.1868, 0.5847, 0.9272], ["O", 0.7462, 0.3312, 0.4615], ["O", 0.5923, 0.6631, 0.7314], ["Mg", 0.7295, 0.6683, 0.5656], ["O", 0.4614, 0.4135, 0.6099], ["Mg", 0.2702, 0.8841, 0.6238], ["Ge", 0.9648, 0.0843, 0.5529], ["O", 0.7169, 0.6973, 0.4638], ["Mg", 0.391, 0.4826, 0.8312], ["O", 0.4994, 0.7105, 0.9594], ["O", 0.7099, 0.5173, 0.5316], ["Mg", 0.8995, 0.6341, 0.892], ["Mg", 0.2639, 0.2778, 0.9429], ["Mg", 0.5236, 0.0035, 0.6411], ["Mg", 0.3397, 0.2773, 0.5075], ["O", 0.3558, 0.8823, 0.5693], ["N", 0.2299, 0.0101, 0.7145], ["O", 0.4487, 0.1133, 0.801], ["Mg", 0.8093, 0.104, 0.8526], ["O", 0.797, 0.4982, 0.8685], ["Ge", 0.7568, 0.4103, 0.6976], ["Mg", 0.2698, 0.3988, 0.7459], ["Ge", 0.7776, 0.6764, 0.6501], ["O", 0.8655, 0.7948, 0.7681], ["Mg", 0.5067, 0.6813, 0.6783], ["Mg", 0.0814, 0.3199, 0.5681], ["N", 0.4221, 0.8669, 0.7566], ["O", 0.9526, 0.4477, 0.5787], ["Mg", 0.5463, 0.7507, 0.7862], ["N", 0.9323, 0.2563, 0.8711], ["O", 0.8066, 0.4922, 0.6515], ["Mg", 0.2782, 0.7564, 0.5315], ["O", 0.7134, 0.3042, 0.5935], ["O", 0.3266, 0.2282, 0.8854], ["O", 0.8318, 0.035, 0.907], ["Mg", 0.2064, 0.6108, 0.6853], ["N", 0.9057, 0.0602, 0.6058], ["O", 0.5147, 0.3128, 0.5225], ["O", 0.5408, 0.5339, 0.4629], ["O", 0.3662, 0.0958, 0.5141], ["Mg", 0.0315, 0.7305, 0.7763], ["Mg", 0.7558, 0.3293, 0.8625], ["N", 0.8822, 0.8733, 0.4492], ["Mg", 0.151, 0.3796, 0.6615], ["O", 0.0064, 0.4386, 0.4658], ["O", 0.1862, 0.5452, 0.6273], ["O", 0.3814, 0.6586, 0.8128], ["Mg", 0.0581, 0.9703, 0.8301], ["Mg", 0.6367, 0.4605, 0.6213], ["N", 0.2536, 0.737, 0.8977], ["O", 0.2129, 0.2245, 0.4616], ["O", 0.6697, 0.5382, 0.9621], ["Mg", 0.483, 0.493, 0.9458], ["Mg", 0.6265, 0.1783, 0.6956], ["O", 0.1327, 0.6195, 0.9882], ["Mg", 0.0959, 0.0876, 0.6226], ["Mg", 0.4957, 0.2833, 0.8937], ["O", 0.0449, 0.0607, 0.4621], ["N", 0.6339, 0.1813, 0.8671], ["O", 0.4898, 0.2996, 0.9553], ["N", 0.1697, 0.1095, 0.8047], ["O", 0.6842, 0.6428, 0.8093], ["Mg", 0.9483, 0.8742, 0.6], ["Mg", 0.9987, 0.4426, 0.7489], ["N", 0.8786, 0.3871, 0.9689], ["Mg", 0.1282, 0.5207, 0.5079], ["O", 0.3785, 0.554, 0.7043], ["O", 0.9906, 0.5548, 0.7994], ["N", 0.4202, 0.6362, 0.5404], ["O", 0.9559, 0.0148, 0.7131], ["Mg", 0.4948, 0.7535, 0.5847], ["Mg", 0.2932, 0.9925, 0.7821], ["O", 0.7224, 0.7327, 0.895], ["Mg", 0.6582, 0.0759, 0.921], ["O", 0.8253, 0.5002, 0.7382], ["O", 0.9395, 0.8048, 0.8608], ["Mg", 0.5513, 0.0104, 0.7618], ["Ge", 0.1146, 0.5144, 0.8368], ["O", 0.1125, 0.9981, 0.8894], ["Mg", 0.3194, 0.0696, 0.572], ["O", 0.9031, 0.0592, 0.8047], ["Mg", 0.7794, 0.7956, 0.8274], ["O", 0.2617, 0.0821, 0.9592], ["Mg", 0.0322, 0.2489, 0.4767], ["N", 0.6266, 0.1087, 0.9819], ["O", 0.7002, 0.1037, 0.7471], ["Ge", 0.3123, 0.1363, 0.6852], ["Mg", 0.5274, 0.2691, 0.581], ["Mg", 0.5226, 0.4893, 0.5245], ["O", 0.1255, 0.6255, 0.4409], ["N", 0.1767, 0.8248, 0.8068], ["O", 0.0953, 0.8854, 0.6349], ["Mg", 0.8305, 0.2139, 0.7673], ["N", 0.2905, 0.2942, 0.6923], ["O", 0.3667, 0.8772, 0.9857], ["Mg", 0.9958, 0.1131, 0.9124], ["Mg", 0.5737, 0.2553, 0.8], ["Mg", 0.0816, 0.116, 0.7467], ["N", 0.2976, 0.4634, 0.9587], ["N", 0.6274, 0.6538, 0.623], ["O", 0.4519, 0.3876, 0.784], ["Mg", 0.2896, 0.7379, 0.761], ["Mg", 0.7196, 0.11, 0.5921], ["O", 0.4484, 0.9688, 0.8944], ["N", 0.0531, 0.5064, 0.8913], ["O", 0.5063, 0.093, 0.5885], ["Mg", 0.4023, 0.8217, 0.9218], ["Mg", 0.7234, 0.5139, 0.4712], ["Mg", 0.3166, 0.5024, 0.5811], ["Mg", 0.8418, 0.8627, 0.9152], ["O", 0.5239, 0.9133, 0.4703], ["Mg", 0.5362, 0.0228, 0.8459], ["N", 0.6238, 0.1309, 0.4393], ["Mg", 0.7644, 0.6755, 0.74], ["O", 0.7373, 0.333, 0.8004], ["O", 0.1431, 0.7386, 0.7236], ["Mg", 0.2848, 0.0545, 0.898], ["O", 0.9322, 0.9194, 0.5368], ["O", 0.1334, 0.0725, 0.5577], ["N", 0.2266, 0.3944, 0.5382], ["N", 0.9684, 0.7505, 0.9448], ["O", 0.9959, 0.2721, 0.7625], ["N", 0.4667, 0.0737, 0.6978], ["Mg", 0.4244, 0.4011, 0.6694], ["Mg", 0.037, 0.5986, 0.5917], ["Mg", 0.0846, 0.8274, 0.9016], ["O", 0.0604, 0.2667, 0.6278], ["Mg", 0.0866, 0.8929, 0.6961], ["O", 0.1282, 0.474, 0.7131], ["Mg", 0.8211, 0.3752, 0.5465], ["O", 0.8781, 0.7065, 0.6022], ["Mg", 0.6793, 0.7178, 0.953], ["Ge", 0.9805, 0.3636, 0.9109], ["O", 0.2764, 0.0777, 0.632], ["Mg", 0.0513, 0.2455, 0.82], ["Mg", 0.5249, 0.4965, 0.7412], ["Mg", 0.306, 0.2229, 0.8236], ["O", 0.1006, 0.6791, 0.5379], ["Mg", 0.8331, 0.9683, 0.7576], ["Mg", 0.5465, 0.7327, 0.4934], ["O", 0.6373, 0.9081, 0.8098], ["Mg", 0.6403, 0.2088, 0.498], ["N", 0.4183, 0.8347, 0.6578], ["N", 0.0687, 0.2582, 0.9473], ["Mg", 0.8899, 0.3365, 0.6258], ["N", 0.9397, 0.2305, 0.5296], ["O", 0.7314, 0.89, 0.9658], ["N", 0.5971, 0.3775, 0.6955], ["O", 0.3779, 0.3727, 0.4354], ["Ge", 0.2435, 0.7156, 0.8426], ["Mg", 0.514, 0.9915, 0.5327], ["N", 0.2136, 0.8388, 0.4754], ["Mg", 0.6441, 0.5888, 0.8678], ["Mg", 0.0343, 0.814, 0.5013], ["Mg", 0.7632, 0.9189, 0.5115], ["Mg", 0.2187, 0.0341, 0.4864], ["N", 0.2084, 0.3957, 0.8134], ["O", 0.8359, 0.2704, 0.6869]]}, "definitions": "The barrier for holes is the channel's valence edge less the insulator's, and that for electrons is the insulator's conduction edge less the channel's. By our own rule, the glass's valence edge passes over one filled level for every 20 anions, which in oxides usually puts it 0.2 to 0.7 eV under the highest, and with nitrogen can put it further. Its conduction edge passes over up to as many empty levels that are spread over fewer than ten atoms.", "notes_on_the_results": {"why_null": "Most of this design's stacks have no gap, so charge can cross their interfaces and pin the line-up. The mean barriers are left null, as are those of each stack with no gap."}, "run_times": ["r²SCAN and HSE06 on the channel's crystal in our DFT code (8 atoms): 26 s on 16 vCPUs (Intel Xeon).", "melt, quench and vibrations of the glass with PET-MAD, 6 runs (135 atoms): 2,316 to 2,453 s each on 4 vCPUs (AMD EPYC).", "r²SCAN relaxation of the glass in our DFT code, 6 runs (135 atoms): 157 to 928 s each on 16 vCPUs (Intel Xeon).", "levels of the glass in our DFT code, once with HSE06 and twice with dielectric-dependent PBE0, 6 runs (135 atoms): 361 to 932 s each on 16 vCPUs (AMD EPYC, Intel Xeon).", "melt and quench of the insulator on the channel with PET-MAD, 10 runs (253 atoms): 505 to 1,545 s each on 16 vCPUs (AMD EPYC, Intel Xeon).", "r²SCAN relaxation of the stack in our DFT code, 10 runs (253 atoms): 168 to 289 s each on 16 vCPUs (AMD EPYC, Intel Xeon)."]}